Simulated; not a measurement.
{"formula": "CaSc2S4", "space_group": "Pnma", "property": "surface energy and band edges", "of": {"face": "(1 0 0)", "termination": "Ca, with S at 0.44 Å beneath it as cut"}, "method": {"name": "r²SCAN on a slab, with HSE06 for the band edges that are marked so", "program": "dft", "known_error": "In our tests on ten faces, ionisation energies were on average 0.4 eV off in HSE06 and 0.8 in r²SCAN, and up to 1.1 and 1.7 too low (MgO), and seven faces' affinities 0.3 and 0.4 eV off on average, and up to 0.9 and 1.2; the surface energy is untested."}, "notes": ["The cut breaks 11.9 Ca–S (2.97 to 3.07 Å) and 4.0 Sc–S (2.64 Å) bonds per nm², for the two new faces together.", "The slab is bare and stoichiometric. A learned potential (PET-OMat) chose its cut and starting positions, from which r²SCAN relaxed it, with its middle held. A reconstruction may have been missed.", "The remaining notes are on the crystal's structure and ground state.", "The gap in r²SCAN is typically 20 to 30% too narrow, by our tests."], "values": {"surface_energy_J_per_m2": 0.61, "ionisation_energy_eV": 5.11, "electron_affinity_eV": 3.47, "ionisation_energy_hse06_eV": 5.44, "electron_affinity_hse06_eV": 3.18, "gap_at_face_eV": 1.65, "tensile_surface_stress_averaged_over_directions_N_per_m": -0.4, "outer_atoms_move_out_from_slab_middle_A": {"Ca": -0.57}}, "structure": {"cell": {"a": 11.541, "b": 3.735, "c": 13.491}, "sites": [["Ca", "4c", 0.2399, 0.25, 0.1668], ["Sc", "4c", 0.0574, 0.25, 0.3879], ["Sc", "4c", 0.0857, 0.25, 0.9033], ["S", "4c", 0.0916, 0.25, 0.5748], ["S", "4c", 0.298, 0.25, 0.831], ["S", "4c", 0.3747, 0.25, 0.533], ["S", "4c", 0.4668, 0.25, 0.285]], "relaxed_in": "r²SCAN", "starting_structure": "a measured one from the Crystallography Open Database", "slab": {"atoms": 56, "thickness_A": 23.1, "surface_cell": {"a": 3.73, "b": 13.49, "gamma": 90.0}}}, "ground_state": {"method": "r²SCAN", "program": "dft", "energy_above_hull_meV_per_atom": 0, "magnetic_order": "none"}, "run_times": {"this_property": ["The learned potential PET-OMat, first guess at the structure, which DFT may not use (28 atoms): 9 s on 4 vCPUs (Intel Xeon).", "The learned potential PET-OMat, screening and relaxations of candidate slabs, 3 runs (at most 128 atoms): from 42 s (1 face) to 6.9 min (13 faces) on 16 vCPUs (Intel Xeon), summing to 9.2 min.", "r²SCAN relaxation in a fixed cell, 3 runs (cell with vacuum): from 48 s (28 atoms, 10 k-points, 5 steps) to 93 s (56 atoms, 5 k-points, 4 steps) on 4 vCPUs, summing to 3.6 min.", "r²SCAN relaxation in a fixed cell, 3 runs (cell with vacuum): from 62 s (56 atoms, 10 k-points, 7 steps) to 72 s (84 atoms, 5 k-points, 6 steps) on 16 vCPUs (AMD EPYC), summing to 3.4 min.", "r²SCAN single point, 8 runs: from 20 s (28 atoms, 36 k-points) to 91 s (56 atoms, 12 k-points, cell with vacuum) on 4 vCPUs, summing to 5.9 min.", "r²SCAN single point, 4 runs (12 k-points, cell with vacuum): from 43 s (56 atoms) to 94 s (84 atoms) on 16 vCPUs (AMD EPYC), summing to 4.4 min.", "r²SCAN single point with band energies, 3 runs (12 k-points, bands at 21 k-points, cell with vacuum): from 94 s (56 atoms) to 3.0 min (84 atoms) on 16 vCPUs (AMD EPYC), summing to 6.2 min.", "r²SCAN single point with band energies, 2 runs (28 atoms, bands at 1 k-point): 21 s (24 k-points) and 24 s (12 k-points) on 4 vCPUs (AMD EPYC).", "HSE06 single point with band energies (28 atoms, 24 k-points, bands at 2 k-points): 28 s on 32 vCPUs (AMD EPYC).", "HSE06 single point, 2 runs (28 atoms, cell with vacuum): 3.6 min (4 k-points) and 5.6 min (8 k-points) on 16 vCPUs (AMD EPYC).", "Together these used 9.6 vCPU-hours.", "These runs were for 3 cuts of its faces together."]}}